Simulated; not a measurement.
{"formula": "Mg2Si2AsP3", "space_group": "C2", "property": "point defect", "of": {"defect": "Mg vacancy"}, "method": {"name": "HSE06 supercell at one k-point, with the atoms held where r²SCAN left them after a search in PBEsol, and corrected for its size", "program": "VASP 6.6.1, with our DFT code for the band gap and the permittivities, and pydefect 0.10.1 for the correction", "known_error": "This sort of defect wasn't checked systematically, but donors' levels deeper than 0.1 eV were 0.3 eV from measured ones on average, and anion vacancies' 0.5 eV; it binds localised holes less deeply than our study in r²SCAN, by up to 2 eV in the widest gaps."}, "notes": ["Charges from +4 to −2 were calculated, in a supercell of 48 atoms whose images lie 10.5 Å apart. There, at one mean-value k-point, away from Γ, VASP relaxed 54 defect structures with PBEsol, and then, with r²SCAN, the best at each charge that the defect held. A relaxation stops, often at its first step in the second functional, once it is predicted to gain under 4 meV more in the first or 8 meV in the second, and that gain is counted. One that runs out of steps may have up to 50 meV left. The size correction (after Kumagai and Oba) uses a static permittivity of 10.2 to 10.6 by axis.", "The remaining notes are on the crystal's structure and ground state.", "The gap in r²SCAN is typically 20 to 30% too narrow, by our tests."], "caution": "Some of these results are doubtful; see the notes after them.", "structure": {"cell": {"a": 11.771, "b": 5.752, "c": 5.788, "beta": 118.86}, "sites": [["Mg", "4c", 0.129, 0, 0.8723], ["Si", "4c", 0.127, 0.512, 0.3821], ["As", "2a", 0, 0.2937, 0], ["P", "2b", 0, 0.7171, 0.5], ["P", "4c", 0.2502, 0.2594, 0.7063]], "relaxed_in": "r²SCAN", "starting_structure": "a calculated one from the Open Quantum Materials Database"}, "values": {"host_band_gap_eV": 1.93, "stable_charges": [4, 3, 0, -1, -2], "further_charges_may_be_stable": true, "transition_levels": [{"charges": "+4/+3", "above_valence_band_eV": 0.26, "below_conduction_band_eV": 1.67}, {"charges": "+3/0", "above_valence_band_eV": 0.35, "below_conduction_band_eV": 1.58}, {"charges": "0/-1", "above_valence_band_eV": 0.63, "below_conduction_band_eV": 1.31}, {"charges": "-1/-2", "above_valence_band_eV": 0.96, "below_conduction_band_eV": 0.97}]}, "ground_state": {"method": "r²SCAN", "program": "our DFT code", "energy_above_hull_meV_per_atom": 3, "magnetic_order": "none"}, "notes_on_the_results": {"notes": ["VASP then ran HSE06 on eight of the defect's structures and on the perfect cell, with the atoms held. Those are the states that were stable in r²SCAN or might become so, and the hybrid hasn't tested any other charge. The valence-band top is the perfect cell's highest level, moved by r²SCAN's step from its k-point to the true top, and the gap of 1.9 eV is HSE06's by our DFT code.", "As the Fermi level rises through the gap, the defect's charge goes from +4 to +3, then 0, then −1, then −2. (+4/+3) lies 0.26 eV above the valence-band top and 1.67 eV below the conduction-band bottom. (+3/0) lies 0.35 eV above the valence-band top and 1.58 eV below the conduction-band bottom. It takes more than one electron at once (negative U), and there the charge +2 lies 0.03 eV higher and +1 lies 0.41 eV higher. (0/−1) lies 0.63 eV above the valence-band top and 1.31 eV below the conduction-band bottom. (−1/−2) lies 0.96 eV above the valence-band top and 0.97 eV below the conduction-band bottom.", "Counting from the valence-band top, the study from r²SCAN's energies, in the same gap, has (+4/+3) at 0.21 eV; (+3/+2) at 0.38 eV; (+2/−1) unsettled at 0.40 eV; (−1/−2) at 0.96 eV. That study's energy at a charge of −1 isn't plain r²SCAN's, whose self-interaction tends to spread a carrier. The trapped hole's energy is taken from its orbital, as calculated in the same structure without that carrier. Not all of that study's levels are settled.", "At a charge of −2, its 3 nearest P (at first 2.55 Å away) move about 0.1 Å inwards, and its nearest As (at first 2.61 Å away) moves about 0.25 Å inwards. At a charge of −1, with one unpaired electron and 64% of the atoms' spin on one P and one As, its 3 nearest P (at first 2.55 Å away) move about 0.1 Å inwards, and its nearest As (at first 2.61 Å away) moves about 0.2 Å inwards. At a charge of 0, with two unpaired electrons and 61% of the atoms' spin on two P, its 3 nearest P (at first 2.55 Å away) move by up to 0.1 Å outwards and 0.2 Å inwards, and its nearest As (at first 2.61 Å away) moves about 0.3 Å inwards. At a charge of +3, with one unpaired electron and 52% of the atoms' spin on one Si, one As atom nearby moves 2.5 Å, into the empty site, and then has 3 P at 2.37 to 2.50 Å. At a charge of +4, one As atom nearby moves 2.5 Å, into the empty site, and then has 3 P at 2.37 to 2.48 Å.", "With self-interaction taken out, the study in r²SCAN traps a hole 0.96 eV from the valence-band top, at a charge of −1. Methods can differ by half an eV or more on such a carrier, even on one structure.", "At a charge of +4 at least one starting structure didn't settle, or rearranged the whole cell, and is left out. At a charge of 0 or above, the vacancy's holes can bond the anions around it in many ways. So further starting structures brought those anions together, or moved one towards the empty site. The most promising new structures, if any, were also relaxed in r²SCAN, and count where it finds them clearly lower. A still lower one isn't ruled out. That near the valence-band top, and at so high a charge, (+4/+3) may not lie in the gap at all, given the error of the correction for the cell's size.", "Each charge's spin was chosen at a k-point that splits degenerate levels, and in PBEsol unless another came close there, so a higher one may be the true one. At a charge of +3 and +4 it has in effect become As on Mg's site beside a vacancy of As. No barrier to that change was calculated, so a plain vacancy may persist, with other levels. Only the nearest neighbours are listed, so longer bonds may be left out.", "The study in r²SCAN has these doubts, which the hybrid hasn't tested. With the Fermi level at the valence-band top, Si on Mg's site and a distant vacancy of Si together cost 1.2 eV less, so there this vacancy may turn into such a pair."]}, "run_times": {"this_property": ["Our DFT code, r²SCAN single point (8 atoms, 60 k-points): 11 s on 4 vCPUs (AMD EPYC).", "Our DFT code, HSE06 single point with band energies (8 atoms, 60 k-points, bands at 4 k-points): 62 s on 16 vCPUs (AMD EPYC).", "Our DFT code, r²SCAN single point with band energies (8 atoms, 5×5×5 k-mesh, bands at 4 k-points): 10 s on 4 vCPUs (AMD EPYC).", "Our DFT code, r²SCAN DFPT Γ-point phonons, permittivity and Born charges with their ground state (8 atoms, 96 k-points, further k-points of its own for the field's response): 38 s on 16 vCPUs (AMD EPYC).", "pydefect, finite-size charge corrections, 58 runs: 2 to 3 s each on 4 vCPUs (AMD EPYC), summing to 2.4 min.", "Its runs, timed or not, include those on the perfect crystal, and the semilocal search for the defect's structures."]}}